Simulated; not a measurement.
{"formula": "Sc3Te2Se2", "space_group": "C2/m", "property": "Bader charges", "method": {"name": "r²SCAN+rVV10, with Bader's analysis of the density", "program": "our DFT code", "known_error": "In our tests on over 100 crystals, our DFT code's and VASP's mean charges of an element differed by 0.01 e in the median, and by about 0.3 e at most, in perchlorates, where our DFT code's match a calculation with all the electrons."}, "notes": ["A Bader charge is not an oxidation state: in a salt it's usually smaller, and in an alloy it also counts how the atoms share the space.", "Our own script averages the atoms' charges, and gives any maximum of the density on a bond between two like atoms of a non-metal or metalloid to those atoms.", "Electrons between the atoms, as in an electride, count as an atom's unless the density has a maximum there.", "The values leave out spin–orbit coupling."], "structure": {"cell": {"a": 13.585, "b": 4.021, "c": 6.792, "beta": 104.92}, "sites": [["Sc", "2a", 0, 0, 0], ["Sc", "4i", 0.2535, 0, 0.739], ["Te", "4i", 0.3851, 0, 0.1595], ["Se", "4i", 0.1361, 0, 0.359]], "relaxed_in": "r²SCAN+rVV10", "starting_structure": "a calculated one from the Alexandria database"}, "values": {"mean_charges_e": {"Sc": 1.68, "Te": -1.25, "Se": -1.27}, "mean_basin_volumes_Å3": {"Sc": 11.4, "Te": 39.8, "Se": 32.6}}, "ground_state": {"method": "r²SCAN+rVV10", "program": "our DFT code", "energy_above_hull_meV_per_atom": 24, "magnetic_order": "none"}, "notes_on_the_results": {"notes": ["The remaining notes are on the crystal's structure and ground state.", "Another structure of this formula, one from Alexandria in space group C2/m too but with its atoms arranged differently, lies 8 meV per atom below the crystal."]}, "run_times": {"this_property": ["Our DFT code, r²SCAN+rVV10 single point with Bader charges (7 atoms, 540 k-points): 14 s on 16 vCPUs (AMD EPYC)."]}}